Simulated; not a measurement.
{"formula": "Ca5CuAg2", "space_group": "Pbam", "property": "Bader charges", "method": {"name": "r²SCAN, with Bader's analysis of the density", "program": "our DFT code", "known_error": "In our tests on over 100 crystals, our DFT code's and VASP's mean charges of an element differed by 0.01 e in the median, and by about 0.3 e at most, in perchlorates, where our DFT code's match a calculation with all the electrons."}, "notes": ["Sites are numbered by element in the order of the structure's list, and are given only where an element's atoms differ by 0.05 e or more.", "A Bader charge is not an oxidation state: in a salt it's usually smaller, and in an alloy it also counts how the atoms share the space.", "Our own script averages the atoms' charges, and gives any maximum of the density on a bond between two like atoms of a non-metal or metalloid to those atoms.", "Electrons between the atoms, as in an electride, count as an atom's unless the density has a maximum there."], "values": {"mean_charges_e": {"Ca": 1.26, "Cu": -2.27, "Ag": -2.01}, "charges_of_unlike_sites_e": {"Ca1": 1.22, "Ca2": 1.3, "Ca3": 1.24}, "mean_basin_volumes_Å3": {"Ca": 17.7, "Cu": 47.3, "Ag": 49.0}}, "structure": {"cell": {"a": 8.108, "b": 12.801, "c": 4.506}, "sites": [["Ca", "2a", 0, 0, 0], ["Ca", "4g", 0.1555, 0.298, 0], ["Ca", "4h", 0.1798, 0.5858, 0.5], ["Cu", "2c", 0, 0.5, 0], ["Ag", "4h", 0.0567, 0.8311, 0.5]], "relaxed_in": "r²SCAN", "starting_structure": "a calculated one from the Alexandria database"}, "ground_state": {"method": "r²SCAN", "program": "our DFT code", "energy_above_hull_meV_per_atom": 57, "magnetic_order": "none"}, "run_times": {"this_property": ["Our DFT code, r²SCAN single point with Bader charges (16 atoms, 192 k-points): 20 s on 16 vCPUs (AMD EPYC)."]}}